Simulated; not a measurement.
{"series": "the O 1s line of O that is bonded to one C and one Si at an interface, from that of the amorphous SiO₂ there, by the stack", "what_changes": "the stack, and the atom's own place and strain", "about": "These values are gathered from the members' own records, and the series may have further members that aren't given here. A pair of members is compared in the methods that have both. The methods disagree on it if two put it in opposite orders, each by more than any stated margin, and it's otherwise too close to tell if one is within that margin. Signs are counted likewise. A percentage is null where the mean size is within the margin. Agreement between methods doesn't show that they're right.", "quantities": [{"quantity": "its shift, in eV", "methods_and_checks": [{"for": ["O199 in a stack of SiO₂ on 4H-SiC(11-20), 0.6 Å into the amorphous SiO₂ from interface 2", "O220 in a stack of SiO₂ on the polar faces of 4H-SiC (model 4), 0.6 Å into the amorphous SiO₂ from interface 2", "O234 in a stack of SiO₂ on 4H-SiC(1-100), 1.2 Å into the amorphous SiO₂ from interface 2", "O244 in a stack of SiO₂ on the polar faces of 4H-SiC (model 2), 0.7 Å into the amorphous SiO₂ from interface 2", "O255 in a stack of SiO₂ on the polar faces of 4H-SiC (model 3), 0.6 Å into the amorphous SiO₂ from interface 2", "O271 in a stack of SiO₂ on the polar faces of 4H-SiC, 0.6 Å into the amorphous SiO₂ from interface 2", "O275 in a stack of nitrided SiO₂ on the polar faces of 4H-SiC, 0.7 Å into the amorphous SiO₂ from interface 2"], "about": "XPS binding energies by ΔSCF in VASP 6.6.1, with plane waves to 420 eV and PAW potentials, in the screened hybrid HSE06, the meta-GGA r²SCAN and the GGA PBEsol, each self-consistent. A binding energy is the total energy with one core electron taken from one atom, less the ground state's, with the atoms held. The valence electrons relax about the hole. The hole is spherical and has no spin, and the other core electrons are frozen, so there are no multiplets, spin–orbit splittings, satellites or widths. The structures were relaxed beforehand in our DFT code's HSE06. The runs have the one k-point (¼, ¼, ¼). The electron leaves the cell, and the hole's periodic images are removed by this study's own solution of Komsa and Pasquarello's model, with the layers' calculated optical permittivities. That leaves a lone hole at its nearest interface, with the thick layer on each side going on for ever, and with any layer of under 8.5 Å between them as it is. No layer has free carriers. Each binding energy is calculated as a difference from the same line in a gas, and put on an absolute scale by the measured O 1s at 539.9 eV in H₂O (as given in Huang, J. Chem. Theory Comput., 20, 7990, 2024). A shift uses no measured value. The valence edge of 4H-SiC is its bulk's, at the layer's middle in the clean stack, in each functional's own bands, and a crystal's includes spin–orbit coupling. Its distance from this cell's last filled level is our DFT code's, with r²SCAN's for PBEsol. A measurement from the Fermi level is higher by that level's height over the edge. Against measurements, this study's HSE06 values (r²SCAN's at metals) were off on average by 0.32 eV (28.4%) in 55 shifts of atoms at interfaces or defects (with the right sign in 50 of the 51 of 0.3 eV or more), 0.33 eV (12.1%) in 16 shifts between layers (with the right sign in 16 of the 16 of 0.3 eV or more) and 0.42 eV (42% of a typical shift of 1 eV) in 38 lines counted from another element's or from a metal's Fermi level. Our marks are 25% with nine right signs in ten for each of the first two groups, and 0.5 eV for the third. By those, the first misses. Without GeO₂'s values, whose miss led us to change Ge's PAW file, the first group was 0.29 eV (26.6%) off, and the first misses. 49 more measured values have no calculated one. A measured peak's assignment to a bonding is itself often inferred, and some were measured on another shell, as Ga's and Ge's 3d. Of the shifts in the first two groups, O's 12 were 0.50 eV (32.1%) off. As a test of the frozen core, HSE06's shifts between gas molecules were set against all-electron ΔSCF in PySCF: O 1s was, on average over 15 shifts, 0.02 eV (1%) off. Each value is one atom's, in one small model, and atoms of one bonding differ by a few tenths of an eV in a glass. The core is frozen but for the hole."}, {"for": ["O257 in a stack of SiO₂ on diamond(111), 0.7 Å into the amorphous SiO₂ from interface 2"], "about": "XPS binding energies by ΔSCF in VASP 6.6.1, with plane waves to 420 eV and PAW potentials, in the screened hybrid HSE06, the meta-GGA r²SCAN and the GGA PBEsol, each self-consistent. A binding energy is the total energy with one core electron taken from one atom, less the ground state's, with the atoms held. The valence electrons relax about the hole. The hole is spherical and has no spin, and the other core electrons are frozen, so there are no multiplets, spin–orbit splittings, satellites or widths. The structures were relaxed beforehand in our DFT code's HSE06. The runs have the one k-point (¼, ¼, ¼). The electron leaves the cell, and the hole's periodic images are removed by this study's own solution of Komsa and Pasquarello's model, with the layers' calculated optical permittivities. That leaves a lone hole at its nearest interface, with the thick layer on each side going on for ever, and with any layer of under 8.5 Å between them as it is. No layer has free carriers. Each binding energy is calculated as a difference from the same line in a gas, and put on an absolute scale by the measured O 1s at 539.9 eV in H₂O (as given in Huang, J. Chem. Theory Comput., 20, 7990, 2024). A shift uses no measured value. The valence edge of diamond is its bulk's, at the layer's middle in the clean stack, in each functional's own bands, and a crystal's includes spin–orbit coupling. Its distance from this cell's last filled level is our DFT code's, with r²SCAN's for PBEsol. A measurement from the Fermi level is higher by that level's height over the edge. Against measurements, this study's HSE06 values (r²SCAN's at metals) were off on average by 0.32 eV (28.4%) in 55 shifts of atoms at interfaces or defects (with the right sign in 50 of the 51 of 0.3 eV or more), 0.33 eV (12.1%) in 16 shifts between layers (with the right sign in 16 of the 16 of 0.3 eV or more) and 0.42 eV (42% of a typical shift of 1 eV) in 38 lines counted from another element's or from a metal's Fermi level. Our marks are 25% with nine right signs in ten for each of the first two groups, and 0.5 eV for the third. By those, the first misses. Without GeO₂'s values, whose miss led us to change Ge's PAW file, the first group was 0.29 eV (26.6%) off, and the first misses. 49 more measured values have no calculated one. A measured peak's assignment to a bonding is itself often inferred, and some were measured on another shell, as Ga's and Ge's 3d. Of the shifts in the first two groups, O's 12 were 0.50 eV (32.1%) off. As a test of the frozen core, HSE06's shifts between gas molecules were set against all-electron ΔSCF in PySCF: O 1s was, on average over 15 shifts, 0.02 eV (1%) off. Each value is one atom's, in one small model, and atoms of one bonding differ by a few tenths of an eV in a glass. The core is frozen but for the hole."}], "members": [{"member": "O199 in a stack of SiO₂ on 4H-SiC(11-20), 0.6 Å into the amorphous SiO₂ from interface 2", "HSE06": -0.8, "r²SCAN": -0.83, "PBEsol": -0.77}, {"member": "O220 in a stack of SiO₂ on the polar faces of 4H-SiC (model 4), 0.6 Å into the amorphous SiO₂ from interface 2", "HSE06": -0.55, "r²SCAN": -0.58, "PBEsol": -0.5}, {"member": "O234 in a stack of SiO₂ on 4H-SiC(1-100), 1.2 Å into the amorphous SiO₂ from interface 2", "HSE06": -0.32, "r²SCAN": -0.35, "PBEsol": -0.32}, {"member": "O244 in a stack of SiO₂ on the polar faces of 4H-SiC (model 2), 0.7 Å into the amorphous SiO₂ from interface 2", "note": "The disorder of so small a cell leaves a built-in field of about 0.6 V/nm in the film, in HSE06, which shifts its levels with depth.", "HSE06": -0.36, "r²SCAN": -0.38, "PBEsol": -0.35}, {"member": "O255 in a stack of SiO₂ on the polar faces of 4H-SiC (model 3), 0.6 Å into the amorphous SiO₂ from interface 2", "HSE06": -0.91, "r²SCAN": -0.94, "PBEsol": -0.87}, {"member": "O257 in a stack of SiO₂ on diamond(111), 0.7 Å into the amorphous SiO₂ from interface 2", "HSE06": -1.39, "r²SCAN": -1.44, "PBEsol": -1.35}, {"member": "O271 in a stack of SiO₂ on the polar faces of 4H-SiC, 0.6 Å into the amorphous SiO₂ from interface 2", "HSE06": -0.36, "r²SCAN": -0.39, "PBEsol": -0.33}, {"member": "O275 in a stack of nitrided SiO₂ on the polar faces of 4H-SiC, 0.7 Å into the amorphous SiO₂ from interface 2", "HSE06": -0.31, "r²SCAN": -0.33, "PBEsol": -0.27}], "agreement": {"margin": 0.1, "all methods": {"on_each_member's_sign": {"agree": 8, "disagree": 0}, "on_each_pair's_order": {"agree": 21, "disagree": 0, "too_close_to_tell": 7}}, "r²SCAN against HSE06": {"on_each_member's_sign": {"agree": 8, "disagree": 0}, "on_each_pair's_order": {"agree": 22, "disagree": 0, "too_close_to_tell": 6}, "mean_difference": -0.03, "mean_absolute_difference_as_percent_of_the_mean_size": 4.8, "mean_absolute_difference_in_changes_between_members_as_percent_of_their_mean_size": 2.2}, "PBEsol against HSE06": {"on_each_member's_sign": {"agree": 8, "disagree": 0}, "on_each_pair's_order": {"agree": 21, "disagree": 0, "too_close_to_tell": 7}, "mean_difference": 0.03, "mean_absolute_difference_as_percent_of_the_mean_size": 4.8, "mean_absolute_difference_in_changes_between_members_as_percent_of_their_mean_size": 4.5}}}]}